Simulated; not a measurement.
{"formula": "CuC14O6N4H14", "space_group": "P-1", "property": "a calculation that gave no result", "of": {"calculation": "magnetocrystalline anisotropy", "settings": {"functional": "r2SCAN", "self-consistent": false}}, "method": {"name": "magnetocrystalline anisotropy, for the crystal as relaxed in r²SCAN+rVV10", "program": "dft"}, "notes": ["The remaining notes are on the crystal's structure and ground state.", "r²SCAN binds monovalent Cu in oxides too weakly against divalent Cu and the metal, by about 0.1 eV for each Cu atom in our test against measurement. So it makes Cu₂O unstable against CuO and Cu, though the real one is stable.", "Without a U, the gap in r²SCAN+rVV10 of a compound with moments on an open d shell can be several times too narrow.", "r²SCAN+rVV10 can choose the wrong magnetic order, or give one to a crystal that really has none."], "caution": "The crystal's structure or ground state is in some doubt; see the notes after the results.", "structure": {"cell": {"a": 5.875, "b": 7.974, "c": 8.51, "alpha": 78.41, "beta": 76.12, "gamma": 88.71}, "sites": [["Cu", "1a", 0, 0, 0], ["C", "2i", 0.1038, 0.7421, 0.5187], ["C", "2i", 0.1167, 0.3458, 0.9637], ["C", "2i", 0.1386, 0.6591, 0.9383], ["C", "2i", 0.2388, 0.5037, 0.9009], ["C", "2i", 0.2643, 0.9173, 0.249], ["C", "2i", 0.474, 0.5067, 0.8099], ["C", "2i", 0.4734, 0.1804, 0.5735], ["O", "2i", 0.0664, 0.9248, 0.2164], ["O", "2i", 0.2093, 0.2055, 0.9456], ["O", "2i", 0.245, 0.7994, 0.8953], ["N", "2i", 0.2955, 0.8362, 0.3931], ["N", "2i", 0.3332, 0.4914, 0.2657], ["H", "2i", 0.0431, 0.2711, 0.5347], ["H", "2i", 0.0504, 0.8091, 0.6213], ["H", "2i", 0.1621, 0.6149, 0.5643], ["H", "2i", 0.3494, 0.0901, 0.6649], ["H", "2i", 0.4209, 0.9793, 0.1607], ["H", "2i", 0.4138, 0.3107, 0.577], ["H", "2i", 0.4831, 0.1576, 0.4499]], "relaxed_in": "r²SCAN+rVV10", "starting_structure": "a measured one from the Crystallography Open Database"}, "ground_state": {"method": "r²SCAN+rVV10", "program": "dft", "energy_above_hull_meV_per_atom": 275, "magnetic_order": "ferromagnetic", "kind_of_order_is_decided_in_this_method": false}, "notes_on_the_results": {"notes": ["The anisotropy is not settled, since second variation couldn't be solved, and self-consistent runs alone aren't made for an order of so low a symmetry. The finest k-mesh has 32 points, with a smearing of 0.05 eV.", "The remaining notes are on the crystal's structure and ground state.", "Its volume ends 6% smaller than in the measured structure from which it began. The calculation leaves out thermal and zero-point expansion.", "The magnetic order is undecided, since the lowest states are too close to rank with confidence.", "The gap depends on the order: in r²SCAN+rVV10 and on the same k-points, another state, with opposed spins and no net moment, has a gap that is 0.13 eV wider."]}, "run_times": {"this_calculation": ["r²SCAN single point with force-theorem magnetic anisotropy, stopped by an error (39 atoms, 32 k-points, spin-polarised): 48 s on 16 vCPUs (AMD EPYC).", "r²SCAN single point (39 atoms, 32 k-points, spin-polarised): 22 s on 16 vCPUs (AMD EPYC).", "pymatgen, Ewald sums of magnetic dipoles: 1 s on 4 vCPUs (Intel Xeon).", "Together these used 19 vCPU-minutes."]}}